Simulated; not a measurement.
{"formula": "CsTlAs", "space_group": "C2/m", "property": "band gap", "method": {"name": "HSE06, without phonons or spin–orbit coupling, but for the values that name the coupling", "program": "dft", "known_error": "In our tests on 27 semiconductors to which it gave under 1 eV, HSE06 missed the measured gap by 0.2 eV on average."}, "notes": ["HSE06's band edges were sought on its k-mesh, at points where the ground state's bands lie at or near their edges, and where its own levels pointed to a narrower gap. So a place that symmetry doesn't fix is usually taken from those bands, and is only rough.", "The change that spin–orbit coupling makes to the gap is from HSE06 made self-consistent with it.", "Coordinates of k are in the reciprocal axes of the conventional cell."], "structure": {"cell": {"a": 13.242, "b": 7.769, "c": 4.578, "beta": 108.57}, "sites": [["Cs", "4i", 0.1846, 0, 0.6825], ["Tl", "4g", 0, 0.2796, 0], ["As", "4i", 0.4036, 0, 0.3625]], "relaxed_in": "r²SCAN+rVV10", "starting_structure": "a calculated one from the Open Quantum Materials Database"}, "values": {"band_gap_eV": 0.39, "gap_type": "indirect", "valence_top_at": "zone-boundary point k = (1, 0, −0.5)", "conduction_bottom_at": "near k = (1, 0, −0.07)", "least_direct_gap_eV": 0.77, "least_direct_gap_at": "zone-boundary point k = (1, 0, 0)", "band_gap_with_spin_orbit_eV": 0.39, "least_direct_gap_with_spin_orbit_eV": 0.76}, "ground_state": {"method": "r²SCAN+rVV10", "program": "dft", "energy_above_hull_meV_per_atom": 15, "band_gap_eV": 0.2, "band_gap_with_spin_orbit_eV": 0.2, "magnetic_order": "none"}, "run_times": {"this_property": ["HSE06 single point with band energies, 3 runs (6 atoms): from 10 s (30 k-points, bands at 2 k-points) to 16 s (75 k-points, bands at 5 k-points) on 16 vCPUs (AMD EPYC), summing to 41 s.", "HSE06+SOC single point with band energies (6 atoms, 30 k-points, bands at 2 k-points): 52 s on 16 vCPUs (AMD EPYC).", "Together these used 25 vCPU-minutes."]}}